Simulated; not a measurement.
{"material": "ZrO2 with Ga on 12.5% of the cation sites and compensating vacancies on 3.12% of the O sites, as a (001) film at 0% biaxial strain", "wanted": "its permittivity, stiffness and piezoelectric constants", "series": ["ZrO2 with 2n Ga on cation sites and n anion vacancies, in a cell of 32 formula units, as a (001) film at 0% strain: the number n changes", "Fluorite oxides with 4 Ga on cation sites and 2 anion vacancies, in a cell of 32 formula units, as a (001) film at 0% strain: the host changes", "ZrO2 with 4 X on cation sites and 2 anion vacancies, in a cell of 32 formula units, as a (001) film at 0% strain: the element X changes", "ZrO2 with 4 Ga on cation sites and 2 anion vacancies, in a cell of 32 formula units, as a (001) film: the strain changes"], "method": "Plane-wave PAW DFT in our DFT code, at 0 K, in a neutral periodic cell of 32 formula units, Zr28Ga4O62, with a smooth cutoff centred at 570 eV (510 in HSE06). Structures were searched with the learned potential PET-MAD, and relaxed on the forces of r²SCAN+rVV10. The cations are in one fixed quasi-random arrangement. Vacancies and guest anions are on the lowest sites that a search of each stress-free phase found. The search for the tetragonal phase leans against forms in which Hf and Zr lose their eighth bond, so such a form can lie lower. The film is a bulk cell with no surfaces, whose plane is held at this strain from the same composition's stress-free polar phase (positive is tensile). It can stretch and shear out of that plane. The other phases are clamped to that plane, each in the lowest of the orientations that fit it best. One that wasn't found may last in an orientation that fits less well. Values in r²SCAN, PBEsol and LDA are each relaxed again in that functional, on its own lattice. Gaps are between the last filled and the first empty level on four k-points that include Γ, after a search for lower electronic states, and HSE06's are on the r²SCAN+rVV10 structures. Optical permittivities and Born charges are by perturbation theory, on k-points that our DFT code refines. The ions' harmonic response, the stiffness and the Berry phases are by finite differences on the k-point (¼, ¼, ¼).", "definitions": "Permittivities are relative and at fixed strain, stiffnesses are at fixed field, and piezoelectric constants are the proper ones. All are those of one domain, with no part from moving walls, hopping defects or a change of phase. Axes 1, 2 and 3 are x, y and z, which lie along or near each cell's a, b and c. In the polar phase a is the long axis, and c points along the polarisation as counted from the fluorite structure. The tetragonal phase has a cell like the fluorite's, and its fourfold axis is that of its largest shift, which is usually a. d33f is along the normal of the film, with the plane across it clamped. A mean is a third of the trace. Stiffnesses are the slopes of the stress in the strained state, and C13 is that of σ3. The effective polar frequency is that at which one vibration with all the Born charges' strength would give the ions' part of the permittivity. The shifts are means along axis 3, for a field or a strain along it, and linearity is tested only there. Coordinations are Hoppe's effective ones.", "known_errors": ["Mean errors of r²SCAN+rVV10 against measurements at room temperature, with marks that were set beforehand: monoclinic and polar fluorites' static permittivity, 17% on 4 values (mark 25%); bulk yttria-stabilised zirconia's static permittivity, 21% on 4 values (mark 20%) and 44% on 1 change with doping, which misses; doped tetragonal and cubic films' static permittivity, 41% on 6 values (mark 25%), which misses; yttria-stabilised zirconia's optical permittivity, 9% on 1 value (mark 10%).", "For HfO2 and its alloys alone, the sizes were off by these amounts: static permittivity −31 to +145% (8 values).", "For ZrO2 and its alloys alone, the sizes were off by these amounts: static permittivity −11 to +27% (6 values); optical permittivity +9% (1 value).", "Laboratories differ by up to about half on these permittivities. Stiffnesses, piezoelectric constants, strained films and uncompensated vacancies weren't checked against measurements.", "Against denser k-meshes, in one or two doped cells, the semilocal permittivities, stiffnesses and e33 moved by 0.2% at most, and the shears' e by under 2%, but the one k-point splits tetragonal HfO2's two equal principal values by up to 6%.", "In 16 polar cells VASP, along our DFT code's patterns of shifts, differed on average by 2.9% in the ions' part of ε33, 3.7% in e33 and 0.6% in C33.", "In 3 doped hafnias, the standard deviation between two or three quasi-random arrangements was 0 to 2% in the monoclinic phase's mean static permittivity, 1 to 5% in the polar one's, 18 to 39% in the tetragonal one's and 7 to 43% in e33.", "In 5 doped zirconias, the standard deviation between two or three quasi-random arrangements was 0 to 1% in the monoclinic phase's mean static permittivity, 1 to 10% in the polar one's, 2 to 7% in the tetragonal one's and 3 to 32% in e33."], "doubts": ["Some of these results are doubtful; see the notes after them."], "phases": {"polar orthorhombic (Pca2₁)": {"mean_static_permittivity": {"r²SCAN+rVV10": 33.7, "r²SCAN": 35.0, "PBEsol": 35.8}, "static_permittivity_normal_to_the_film": {"r²SCAN+rVV10": 49.5, "r²SCAN": 51.6, "PBEsol": 52.8}, "static_permittivity_11_22_33": {"r²SCAN+rVV10": [20.4, 31.1, 49.5], "r²SCAN": [20.7, 32.8, 51.6], "PBEsol": [21.6, 33.2, 52.8]}, "mean_optical_permittivity": {"r²SCAN+rVV10": 4.87, "r²SCAN": 4.84, "PBEsol": 5.31}, "e33_C_per_m2": {"r²SCAN+rVV10": -1.22, "r²SCAN": -1.07, "PBEsol": -1.13}, "e31_C_per_m2": {"r²SCAN+rVV10": 0.67, "r²SCAN": 0.44, "PBEsol": 1.1}, "e32_C_per_m2": {"r²SCAN+rVV10": -2.24, "r²SCAN": -2.36, "PBEsol": -2.11}, "e15_C_per_m2": {"r²SCAN+rVV10": -0.02, "r²SCAN": -0.09, "PBEsol": -0.01}, "e24_C_per_m2": {"r²SCAN+rVV10": 0.86, "r²SCAN": 0.86, "PBEsol": 0.92}, "d33f_pm_per_V": {"r²SCAN+rVV10": -3.22, "r²SCAN": -2.83, "PBEsol": -3.06}, "C11_C22_C33_GPa": {"r²SCAN+rVV10": [288, 363, 372], "r²SCAN": [269, 355, 367], "PBEsol": [273, 349, 357]}, "C23_C13_C12_GPa": {"r²SCAN+rVV10": [128, 99, 125], "r²SCAN": [126, 90, 117], "PBEsol": [125, 98, 123]}, "C44_C55_C66_GPa": {"r²SCAN+rVV10": [65, 47, 61], "r²SCAN": [63, 42, 56], "PBEsol": [60, 44, 58]}, "gap_eV": {"r²SCAN+rVV10": 4.27, "r²SCAN": 4.29, "PBEsol": 3.75, "HSE06": 5.4}, "lattice_constants_A": {"r²SCAN+rVV10": [5.262, 5.043, 5.078], "r²SCAN": [5.283, 5.054, 5.09], "PBEsol": [5.249, 5.036, 5.069]}, "no_value": {"LDA": "It relaxed to a structure nearer to the tetragonal phase. It ended 0.28 Å rms from the pure tetragonal phase, with 2 atoms over 0.7 Å from its sites, and 15% of the way to the polar phase."}, "what_explains_them_in_r²SCAN+rVV10": {"angles_deg": [89.9, 88.8, 90.0], "volume_per_cation_site_A3": 33.68, "density_g_per_cm3": 5.894, "by_element": {"Ga": {"coordination": 5.1, "bond_A": 1.956, "bader_charge_e": 2.0, "mean_born_charge_e": 3.44, "shift_against_O_pm_per_MV_per_cm": 5.99, "shift_against_O_pm_per_percent_of_strain": -0.54}, "Zr": {"coordination": 6.3, "bond_A": 2.129, "bader_charge_e": 2.68, "mean_born_charge_e": 5.29, "shift_against_O_pm_per_MV_per_cm": 9.64, "shift_against_O_pm_per_percent_of_strain": -0.89}, "O": {"coordination": 3.2, "bond_A": 2.105, "bader_charge_e": -1.34, "mean_born_charge_e": -2.61}}, "mean_stress_in_the_plane_GPa": 0.0, "anions'_mean_polar_shift_A": 0.166, "vacancies'_and_guest_anions'_sites": [{"what": "anion vacancy", "bonded_sites": ["Ga", "Zr", "Zr"], "nearest_dopant_A": 2.1, "nearest_vacancy_A": 2.8}, {"what": "anion vacancy", "bonded_sites": ["Ga", "Zr", "Zr"], "nearest_dopant_A": 2.2, "nearest_vacancy_A": 2.8}], "effective_polar_frequency_per_cm": 246, "ions'_part_of_the_permittivity_33": {"linear": 44.5, "between fields of ±1 MV/cm": 188.5}, "with_the_ions_clamped": {"e33_C_per_m2": 0.4, "C33_GPa": 431}, "ions'_part_of_e33_C_per_m2": {"linear": -1.62, "between strains of ±0.5%": -1.63}}}, "tetragonal (P4₂/nmc)": {"orientation": "It has its fourfold axis in the film's plane.", "mean_static_permittivity": {"r²SCAN+rVV10": 30.8, "r²SCAN": 30.5, "PBEsol": 32.0, "LDA": 31.4}, "static_permittivity_normal_to_the_film": {"r²SCAN+rVV10": 34.3, "r²SCAN": 35.5, "PBEsol": 36.5, "LDA": 33.9}, "static_permittivity's_principal_values": {"r²SCAN+rVV10": [23.0, 33.5, 35.8], "r²SCAN": [21.8, 32.9, 36.7], "PBEsol": [23.2, 34.9, 37.9], "LDA": [24.2, 33.2, 36.8]}, "mean_optical_permittivity": {"r²SCAN+rVV10": 4.91, "r²SCAN": 4.87, "PBEsol": 5.35, "LDA": 5.35}, "gap_eV": {"r²SCAN+rVV10": 4.24, "r²SCAN": 4.35, "PBEsol": 3.74, "LDA": 3.69, "HSE06": 5.37}, "lattice_constants_A": {"r²SCAN+rVV10": [5.262, 5.043, 5.076], "r²SCAN": [5.283, 5.054, 5.093], "PBEsol": [5.249, 5.036, 5.068], "LDA": [5.191, 5.002, 5.026]}, "share_of_Hf_and_Zr_with_eight_bonds_of_those_that_vacancies_allow": {"r²SCAN+rVV10": 0.52, "r²SCAN": 0.48, "PBEsol": 0.52, "LDA": 0.52}, "what_explains_them_in_r²SCAN+rVV10": {"angles_deg": [89.9, 90.3, 90.0], "volume_per_cation_site_A3": 33.67, "density_g_per_cm3": 5.895, "by_element": {"Ga": {"coordination": 4.2, "bond_A": 1.904, "bader_charge_e": 1.97, "mean_born_charge_e": 3.32, "shift_against_O_pm_per_MV_per_cm": 1.2}, "Zr": {"coordination": 6.4, "bond_A": 2.143, "bader_charge_e": 2.69, "mean_born_charge_e": 5.32, "shift_against_O_pm_per_MV_per_cm": 1.26}, "O": {"coordination": 3.1, "bond_A": 2.11, "bader_charge_e": -1.34, "mean_born_charge_e": -2.62}}, "mean_stress_in_the_plane_GPa": 2.9, "anions'_mean_tetragonal_shift_along_a_b_c_A": [0.29, 0.02, 0.06], "vacancies'_and_guest_anions'_sites": [{"what": "anion vacancy", "bonded_sites": ["Ga", "Ga", "Zr", "Zr"], "nearest_dopant_A": 2.1, "nearest_vacancy_A": 3.3}, {"what": "anion vacancy", "bonded_sites": ["Ga", "Zr", "Zr", "Zr"], "nearest_dopant_A": 2.1, "nearest_vacancy_A": 3.3}], "effective_polar_frequency_per_cm": 259, "ions'_part_of_the_permittivity_33": {"linear": 29.4, "between fields of ±1 MV/cm": 29.7}}}, "monoclinic (P2₁/c)": {"orientation": "It has its long axis (when stress-free) along the film's normal and its twofold axis in the film's plane.", "mean_static_permittivity": {"r²SCAN+rVV10": 19.8, "r²SCAN": 20.4, "PBEsol": 20.7, "LDA": 19.5}, "static_permittivity_normal_to_the_film": {"r²SCAN+rVV10": 16.8, "r²SCAN": 17.1, "PBEsol": 17.4, "LDA": 16.5}, "static_permittivity's_principal_values": {"r²SCAN+rVV10": [16.6, 20.8, 22.1], "r²SCAN": [16.9, 21.3, 22.8], "PBEsol": [17.3, 21.8, 23.1], "LDA": [16.4, 20.4, 21.6]}, "mean_optical_permittivity": {"r²SCAN+rVV10": 4.8, "r²SCAN": 4.77, "PBEsol": 5.21, "LDA": 5.21}, "gap_eV": {"r²SCAN+rVV10": 4.16, "r²SCAN": 4.15, "PBEsol": 3.62, "LDA": 3.63, "HSE06": 5.24}, "lattice_constants_A": {"r²SCAN+rVV10": [5.262, 5.043, 5.227], "r²SCAN": [5.283, 5.054, 5.257], "PBEsol": [5.249, 5.036, 5.236], "LDA": [5.191, 5.002, 5.185]}, "what_explains_them_in_r²SCAN+rVV10": {"angles_deg": [98.5, 88.4, 90.0], "volume_per_cation_site_A3": 34.28, "density_g_per_cm3": 5.79, "by_element": {"Ga": {"coordination": 5.5, "bond_A": 1.993, "bader_charge_e": 2.01, "mean_born_charge_e": 3.6, "shift_against_O_pm_per_MV_per_cm": 0.6}, "Zr": {"coordination": 6.5, "bond_A": 2.132, "bader_charge_e": 2.67, "mean_born_charge_e": 5.22, "shift_against_O_pm_per_MV_per_cm": 0.48}, "O": {"coordination": 3.3, "bond_A": 2.112, "bader_charge_e": -1.34, "mean_born_charge_e": -2.59}}, "mean_stress_in_the_plane_GPa": 1.2, "vacancies'_and_guest_anions'_sites": [{"what": "anion vacancy", "bonded_sites": ["Ga", "Ga", "Zr", "Zr"], "nearest_dopant_A": 2.2, "nearest_vacancy_A": 2.9}, {"what": "anion vacancy", "bonded_sites": ["Ga", "Zr", "Zr"], "nearest_dopant_A": 2.1, "nearest_vacancy_A": 2.9}], "effective_polar_frequency_per_cm": 338, "ions'_part_of_the_permittivity_33": {"linear": 12.2, "between fields of ±1 MV/cm": 12.2}}}}, "r²SCAN+rVV10_structure_of_the_polar_phase": {"cell_A": [[10.524, 0.0, 0.0], [0.0, 10.086, 0.0], [0.215, 0.017, 10.153]], "fractional_positions": {"Ga": "0.9986 0.0017 0.9938; 0.7863 0.4996 0.7425; 0.4709 0.5022 0.4858; 0.4982 0.2912 0.2740", "Zr": "0.9841 0.9928 0.5056; 0.0121 0.7642 0.7610; 0.0224 0.7661 0.2522; 0.9820 0.4932 0.0043; 0.9944 0.5055 0.4970; 0.0030 0.2513 0.7565; 0.0099 0.2526 0.2570; 0.7545 0.9838 0.7617; 0.7693 0.9731 0.2380; 0.7306 0.7247 0.9712; 0.7381 0.7506 0.4978; 0.7600 0.4865 0.2580; 0.7369 0.2600 0.0011; 0.7477 0.2738 0.5285; 0.4940 0.9789 0.9741; 0.4926 0.9989 0.4980; 0.5028 0.7286 0.7262; 0.5205 0.7564 0.2447; 0.4786 0.4810 0.0102; 0.5077 0.2655 0.7461; 0.2633 0.9963 0.7516; 0.2803 0.0013 0.2429; 0.2402 0.7544 0.0024; 0.2384 0.7670 0.5039; 0.2608 0.4938 0.7526; 0.2568 0.4924 0.2540; 0.2291 0.2530 0.0052; 0.2361 0.2595 0.5021", "O": "0.8543 0.8580 0.8756; 0.8857 0.8630 0.6290; 0.8726 0.8499 0.3763; 0.9164 0.9000 0.1261; 0.9170 0.6073 0.8403; 0.8239 0.5944 0.5784; 0.9320 0.5934 0.3233; 0.8152 0.5874 0.0841; 0.8511 0.3700 0.8714; 0.9051 0.3691 0.6245; 0.8594 0.3586 0.3791; 0.8866 0.3506 0.1254; 0.9056 0.1137 0.8813; 0.8338 0.1151 0.6249; 0.9057 0.1024 0.3499; 0.7224 0.1408 0.1603; 0.6016 0.8560 0.8554; 0.6388 0.8878 0.6151; 0.6216 0.9010 0.3643; 0.6540 0.8785 0.1029; 0.6688 0.6224 0.8141; 0.5712 0.6409 0.5589; 0.6841 0.6590 0.3209; 0.5681 0.6437 0.0752; 0.5901 0.3516 0.9051; 0.6655 0.3777 0.6699; 0.6078 0.3834 0.4006; 0.6234 0.3803 0.1454; 0.6540 0.1051 0.8941; 0.5880 0.1538 0.5806; 0.3578 0.8607 0.8712; 0.3884 0.8650 0.6199; 0.3709 0.8705 0.3702; 0.4047 0.8569 0.1161; 0.4207 0.5905 0.8406; 0.3295 0.6122 0.5924; 0.4286 0.5981 0.3246; 0.3136 0.5884 0.0826; 0.3502 0.3537 0.8753; 0.4017 0.3753 0.6238; 0.3577 0.3721 0.3827; 0.3804 0.3488 0.1365; 0.4294 0.0916 0.8137; 0.3287 0.1025 0.5759; 0.4579 0.1166 0.3217; 0.3399 0.0953 0.0659; 0.1074 0.8982 0.8887; 0.1372 0.8954 0.6328; 0.1166 0.9002 0.3829; 0.1657 0.8770 0.1419; 0.1730 0.6576 0.8317; 0.0732 0.6619 0.5866; 0.1759 0.6542 0.3417; 0.0662 0.6579 0.0799; 0.1020 0.3887 0.8753; 0.1459 0.3945 0.6236; 0.1092 0.3866 0.3751; 0.1312 0.3888 0.1266; 0.1700 0.1536 0.8310; 0.0739 0.1534 0.5830; 0.1842 0.1571 0.3264; 0.0719 0.1395 0.0906"}}, "notes_on_the_results": {"doubts": ["In every method the polar cell lies 33 to 34% of the way from the pure phase to the tetragonal phase, so its piezoelectric constants can be far from an undistorted one's.", "The polar phase's ions don't respond linearly to fields of ±1 MV/cm in r²SCAN+rVV10, so its linear values may hold only for much smaller ones.", "In every method the tetragonal cell has distorted with the cell's own period, and only 48 to 52% of the Hf and Zr that could have eight bonds keep them. That can halve its permittivity."]}, "run_times": ["one phase's search with PET-MAD, and its r²SCAN+rVV10 relaxations in our DFT code, 3 runs (94 atoms): 1,206 to 1,935 s each on 4 vCPUs (AMD EPYC).", "one phase's search with PET-MAD, and its r²SCAN+rVV10 relaxations in our DFT code, 3 runs (94 atoms): 1,872 to 2,915 s each on 8 vCPUs (AMD EPYC).", "one phase's r²SCAN+rVV10 relaxations in our DFT code as a clamped film, with starts and steps from PET-MAD, 3 runs (94 atoms): 182 to 347 s each on 8 vCPUs (AMD EPYC).", "r²SCAN+rVV10 relaxations and responses to fields and strains, for 3 phases, in our DFT code (94 atoms): 2,589 s on 16 vCPUs (AMD EPYC).", "the phases relaxed again in r²SCAN, in our DFT code, with steps from PET-MAD (94 atoms): 236 s on 8 vCPUs (AMD EPYC).", "r²SCAN relaxations and responses to fields and strains, for 3 phases, in our DFT code (94 atoms): 2,638 s on 16 vCPUs (AMD EPYC).", "the phases relaxed again in PBEsol, in our DFT code, with steps from PET-MAD (94 atoms): 314 s on 8 vCPUs (Intel Xeon).", "PBEsol relaxations and responses to fields and strains, for 3 phases, in our DFT code (94 atoms): 929 s on 16 vCPUs (AMD EPYC).", "the phases relaxed again in LDA, in our DFT code, with steps from PET-MAD (94 atoms): 468 s on 8 vCPUs (Intel Xeon).", "LDA relaxations and responses to fields and strains, for 2 phases, in our DFT code (94 atoms): 1,610 s on 16 vCPUs (Intel Xeon).", "HSE06 single points in our DFT code, with a search for lower electronic states (94 atoms): 23 s on one H100."]}